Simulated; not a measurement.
{"formula": "Na3Ca2US6", "space_group": "C2/m", "property": "altermagnetism and spin splitting", "method": {"name": "r²SCAN", "program": "dft", "known_error": "Its classing of a given order agreed with a second analysis for all 137 antiferromagnets in our tests, so it is as sure as the calculated order and structure."}, "notes": ["The values leave out spin–orbit coupling.", "The remaining notes are on the crystal's structure and ground state.", "A partly filled 5f shell has several states in r²SCAN, and a calculation can end in one that is up to 0.1 eV per atom above the lowest, with another gap and another ranking of the magnetic orders.", "The moments on uranium are the spins alone, without the orbital moment, which opposes the spin and is usually as large or larger. The real moments on uranium, and their order, may be quite different, or they may vanish.", "r²SCAN puts the filled 5f levels of uranium too high and the empty ones too low, so the real gap may be much wider than r²SCAN's.", "With spin–orbit coupling a gap in r²SCAN is usually too narrow, so it needn't be nearer the real one than the gap without.", "r²SCAN can choose the wrong magnetic order, or give one to a crystal that really has none."], "values": {"is_altermagnet": false, "largest_spin_moment_within_a_sphere_μB": 1.2}, "structure": {"cell": {"a": 6.953, "b": 12.045, "c": 6.979, "beta": 109.5}, "sites": [["Na", "2a", 0, 0, 0], ["Na", "4g", 0, 0.3317, 0], ["Ca", "4h", 0, 0.1667, 0.5], ["U", "2d", 0, 0.5, 0.5], ["S", "4i", 0.2634, 0, 0.7258], ["S", "8j", 0.2331, 0.3434, 0.7298]], "relaxed_in": "r²SCAN", "starting_structure": "a calculated one from the Alexandria database"}, "ground_state": {"method": "r²SCAN", "program": "dft", "energy_above_hull_meV_per_atom": 0, "magnetic_order": "antiferromagnetic"}, "notes_on_the_results": {"notes": ["In the calculated order, spins are parallel out to 6.95 Å, and opposed in all of the U–U pairs at 6.98 Å and in all at 8.04 Å. The real crystal's pattern can be another.", "It isn't an altermagnet, since a translation takes one spin's atoms to the other's, which makes the two spins' bands the same at every k-point. None of the orders that were searched is one."]}}